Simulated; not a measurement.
{"property": "how strain changes a point defect's energies", "host": "L1₂ Al3Sc", "formula": "Al3Sc", "defect": "Al on a site of Sc", "symbol": "Al_Sc", "method": "Plane-wave PAW DFT, in a supercell of 108 sites with 6×6×6 k-points, Methfessel–Paxton smearing of 0.2 eV and the defect's own symmetry, at 0 K and without vibrations, dispersion or spin–orbit coupling. It started on that site and was rattled and relaxed, and no other site was searched. PBEsol relaxed the atoms to 0.005 eV/Å without strain, and to 0.01 at each strain of the series. r²SCAN and RPBE each moved the atoms again, without strain. Each method has its own lattice and elastic constants, and its cutoff's middle is 390 eV in PBEsol, 450 eV in r²SCAN and 390 eV in RPBE. Each relaxed cell was searched for lower electronic states of that symmetry. A strained one starts from the unstrained structure and magnetic order, so another form may come lower under strain. Dipoles come from the stress less the perfect supercell's, averaged over the defect's own symmetry.", "known_error": "On about 4×4×4 k-points the main method (PBEsol, or RPBE in Fe, Co and Ni) missed 63 measured volumes of solutes and vacancies in elemental metals by just over 25% of their mean size on average, with every clear sign right, which narrowly fails a mark that was set beforehand. It was worst in iron and for both vacancies that were checked, whose contractions came out about twice the measured ones. No compound was checked. The series' departures from straight lines depend on the k-mesh, and are unsure.", "definitions": "Strain and stress are positive in tension. The conventional cell's a lies along x and its b in the plane of x and y, and tensors are listed as xx, yy, zz, yz, xz and xy. The elastic dipole is minus the formation energy's slope in the strain, with the atoms' chemical potentials fixed. The relaxation volume is that energy's slope in the pressure, where 1 Å³ is 6.24 meV/GPa. It's the crystal's change of volume at a fixed number of sites. An atom's listed neighbours are only its nearest, and may leave out bonds that are over about a tenth longer. Under biaxial strain the crystal is a film on the named plane with a free face, and under uniaxial stress a bar along the named direction with free sides, both by linear elasticity.", "notes": [], "host_crystal": {"space_group": "Pm-3m", "a_b_c_Å": {"PBEsol": [4.071, 4.071, 4.071], "r²SCAN": [4.086, 4.086, 4.086], "RPBE": [4.138, 4.138, 4.138]}, "volume_per_atom_Å3": {"PBEsol": 16.87, "r²SCAN": 17.06, "RPBE": 17.71}, "bulk_modulus_GPa": {"PBEsol": 92, "r²SCAN": 94, "RPBE": 83}, "elastic_constants_in_PBEsol_GPa": {"C11": 192, "C12": 42, "C44": 78}}, "structure_in_PBEsol": {"point_group_within_0.04_Å": "m-3m", "in_words": "One Al has 12 Al at 2.84 Å, and lies on a site of Sc, which in the perfect crystal has 12 neighbours at a mean 2.88 Å.", "nearest_atoms_Å": ["Al 0.00 0.00 0.00", "Al 0.00 2.01 2.01", "Al 2.01 0.00 2.01", "Al 2.01 2.01 0.00", "Al 0.00 -2.01 -2.01", "Al -2.01 -2.01 0.00", "Al 0.00 2.01 -2.01", "Al 2.01 0.00 -2.01", "Al -2.01 0.00 2.01", "Al -2.01 2.01 0.00", "Al -2.01 0.00 -2.01", "Al 0.00 -2.01 2.01", "Al 2.01 -2.01 0.00"]}, "Bader_charges_and_volumes_in_PBEsol": "Al +0.15 e and 15.6 Å³; the perfect host's Al -0.36 e and 18.4 Å³; the perfect host's Sc +1.09 e and 12.2 Å³", "elastic_dipole_eV": {"PBEsol": [0.4, 0.4, 0.4, 0.0, 0.0, 0.0], "r²SCAN": [-0.4, -0.4, -0.4, 0.0, 0.0, 0.0], "RPBE": [0.1, 0.1, 0.1, 0.0, 0.0, 0.0]}, "relaxation_volume_Å3": {"PBEsol": 0.8, "r²SCAN": -0.7, "RPBE": 0.2}, "slopes_of_the_formation_energy": {"meV_per_%_of_biaxial_strain": {"(0 0 1)": {"PBEsol": -7, "r²SCAN": 7, "RPBE": -2}}, "meV_per_%_of_strain_under_uniaxial_stress": {"[1 0 0]": {"PBEsol": -3, "r²SCAN": 3, "RPBE": -1}}}, "agreement_of_the_methods": "Each of the defect's volumes and slopes has 3 methods. Of the 1 that aren't close to zero, they differ on the sign of 1 (the volume of the defect), and their range is a median 193% of the largest size.", "series_in_PBEsol": {"hydrostatic_pressure": {"volume_change_%": [-1.5, 0.0, 1.5], "pressure_GPa": [1.42, 0.0, -1.33], "defect": {"change_in_formation_energy_meV": [6, 0, -8], "mean_distance_from_Al_to_its_12_nearest_Al_Å": [2.828, 2.842, 2.856]}}, "biaxial_strain_on_(0 0 1)": {"strain_%": [-2.0, -1.0, 0.0, 1.0, 2.0], "stress_GPa": [-4.75, -2.26, 0.0, 2.05, 3.88], "volume_change_per_unit_strain": 1.56, "defect": {"change_in_formation_energy_meV": [-1, 4, 0, -10, -25], "mean_distance_from_Al_to_its_12_nearest_Al_Å": [2.814, 2.827, 2.842, 2.856, 2.87]}}, "uniaxial_stress_along_[1 0 0]": {"strain_%": [-1.0, 0.0, 1.0], "stress_GPa": [-1.79, 0.0, 1.74], "volume_change_per_unit_strain": 0.64, "defect": {"change_in_formation_energy_meV": [1, 0, -4], "mean_distance_from_Al_to_its_12_nearest_Al_Å": [2.836, 2.842, 2.848]}}}, "run_times": ["PBEsol relaxation, in the DFT code (108 atoms): 13 s on 32 vCPUs (AMD EPYC).", "PBEsol relaxation and search for lower states of the perfect supercell, in the DFT code (108 atoms): 32 s on 32 vCPUs (AMD EPYC).", "PBEsol relaxation and search for lower states, in the DFT code (108 atoms): 78 s on 32 vCPUs (AMD EPYC).", "PBEsol relaxations and searches for lower states under strain of the perfect supercell, in the DFT code, 3 runs (108 atoms): 64 to 221 s each on 32 vCPUs (AMD EPYC).", "PBEsol relaxations and searches for lower states under strain, in the DFT code, 3 runs (108 atoms): 140 to 380 s each on 32 vCPUs (AMD EPYC).", "r²SCAN relaxation and search for lower states of the perfect supercell, in the DFT code (108 atoms): 53 s on 32 vCPUs (AMD EPYC).", "r²SCAN relaxation and search for lower states, in the DFT code (108 atoms): 125 s on 32 vCPUs (AMD EPYC).", "RPBE relaxation and search for lower states of the perfect supercell, in the DFT code (108 atoms): 46 s on 32 vCPUs (AMD EPYC).", "RPBE relaxation and search for lower states, in the DFT code (108 atoms): 77 s on 32 vCPUs (AMD EPYC)."]}